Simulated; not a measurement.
{"material": "amorphous SiO₂/largely crystalline HfO₂ with an oxide layer of 75% Ca and 25% Nb", "family": "dipole layers between amorphous silica and largely crystalline hafnia", "design": {"dopant": "Nb", "codopant": "Ca", "share": 75}, "added_cations_1e14_per_cm2": {"Ca": 5.44, "Nb": 1.81}, "method": "Learned potentials made this structure. NEP89 quenched the two films, and PET-MAD relaxed them, and then, with every mass set to 25 u, melted the middle of the stack at 5000 K, held it at 3200 K for 4.5 ps, cooled it to 1400 K in 9 ps and then to 100 K, and relaxed it. r²SCAN at 500 eV (PAW, Γ point, dipole correction) then relaxed it for up to 12 steps, towards 0.12 eV/Å. Atoms tagged 0 stayed where the potentials put them, and those tagged 2 moved as one body. The undoped stacks' and crystalline oxides' values were calculated beforehand in the DFT code, with the same PAW files. A threshold shift is the vacuum step of a blank, which is the same stack with a layer of HfO₂, less this stack's.", "check_against_measurements": "This method missed its check: for six elements, differences between mean shifts were 0.32 V off, where 0.25 was allowed and predicting no change gives 0.44. That supports a large change's direction, and not its size. The other quantities are unchecked. No measured shift was compared for Ca. No measured shift was compared for Nb.", "limits": "There is no silicon channel, gate metal or fixed charge, and the layer was put at the interface by hand. The potentials have no explicit long-range electrostatics. PET-MAD's energies favour large dipoles more than r²SCAN's do, so it probably exaggerates differences between layers. The slab's free faces can set its gap. The melt's height is fixed by an assumed volume for each oxide, which the added thickness mostly repeats.", "note": "This is one small glass. Its step scatters from glass to glass by 0.6 to 1.2 V, depending on the layer, so only the mean of many is a prediction. A state's shares are as the DFT code divides it among the atoms, and another division would give other shares.", "zero_of_the_shifts": "The blank only adds HfO₂ to HfO₂, which should shift nothing, yet its vacuum step lies 0.26 ± 0.05 V from that of the stack with no layer, for an unknown cause. So the zero of these shifts is unsure by about that much, and those from the blank were mostly more negative than the measured ones.", "threshold_shift_of_all_cells_V": {"mean": -0.777, "standard_error": 0.077, "cells": 128, "mean_from_the_stack_with_no_layer": -0.513}, "r2SCAN": {"vacuum_step_hafnia_less_silica_eV": -0.8, "slab_gap_eV": 3.42, "highest_filled_state_shares": {"Si": 0.04, "O": 0.94, "Hf": 0.0, "Nb": 0.01, "Ca": 0.01}, "lowest_empty_state_shares": {"Si": 0.01, "O": 0.31, "Hf": 0.04, "Nb": 0.62, "Ca": 0.02}, "threshold_shift_V": -0.573, "largest_force_left_eV_per_angstrom": 0.155, "dopants": {"Ca": {"effective_coordination_number": 4.76, "oxygen_bond_angstrom": 2.342, "share_of_its_oxygens_on_Si": 0.39, "share_of_its_oxygens_on_Hf": 0.64}, "Nb": {"effective_coordination_number": 4.29, "oxygen_bond_angstrom": 1.893, "share_of_its_oxygens_on_Si": 0.33, "share_of_its_oxygens_on_Hf": 0.44}}, "Si_O_Si_bridges": 40, "oxygens_on_one_Si": 16, "O_O_bonds": 0}, "structure_from_the_learned_potentials": {"cell_angstrom": [10.5, 10.5, 29.0], "elements": "Si Si Si O Si O Si O O O O Si Si Si Si O O Si O Si Si O O Si O Si O O Si O O Si O Si O Si Si O Si Si Si O O O O O O O O Si O O O O Si O O O O O O O O O O O O O O O O O O Hf Hf O O O O O O O O O Hf O O O O O O O O Hf O O O Hf O Hf O O Hf O Hf Hf Hf O O O Hf O O Hf Hf O O Hf O O Hf Hf O O O Hf Hf O O Hf Hf O Hf O O O O Hf Hf O O Hf O O O O O O Nb O Ca Ca O O Ca O Ca O Ca O O Nb Ca", "tags": "1011110001110111010111011010011010000100011100000101010010010000010101112111121121112221222121112212112211222222221122221121211112112121121212211111111111111111111", "positions_angstrom": [[2.734, 7.246, 11.329], [4.583, 10.281, 6.251], [5.398, 6.138, 11.127], [0.935, 0.489, 11.141], [1.217, 7.216, 13.802], [8.244, 3.968, 10.268], [7.96, 3.932, 8.637], [3.571, 0.845, 5.493], [2.392, 4.998, 7.755], [3.248, 0.6, 12.494], [5.785, 6.907, 9.776], [7.529, 5.828, 13.259], [2.43, 1.911, 6.01], [2.499, 10.454, 11.233], [4.614, 3.062, 10.665], [3.127, 0.533, 9.905], [4.439, 0.126, 7.854], [0.599, 5.026, 19.112], [9.932, 1.533, 7.51], [9.371, 4.978, 11.028], [9.965, 10.317, 10.863], [4.186, 6.856, 12.011], [4.771, 2.489, 9.032], [9.912, 0.524, 13.639], [5.531, 2.152, 11.776], [3.667, 1.329, 8.656], [3.031, 6.485, 9.926], [2.744, 3.464, 5.582], [8.448, 7.494, 6.808], [9.7, 2.081, 13.348], [1.53, 6.052, 14.877], [3.612, 7.319, 6.538], [4.374, 5.856, 14.938], [7.721, 10.218, 6.07], [0.664, 5.128, 5.89], [2.115, 6.365, 8.587], [6.062, 6.389, 8.277], [9.264, 10.25, 12.317], [2.249, 4.91, 6.13], [8.604, 1.15, 8.363], [9.87, 1.815, 5.906], [5.322, 4.56, 10.848], [1.483, 6.758, 12.235], [9.0, 6.455, 10.423], [9.361, 3.34, 5.568], [0.924, 1.578, 5.441], [7.606, 2.42, 8.178], [9.434, 7.773, 8.086], [8.337, 8.736, 5.768], [9.931, 7.431, 9.543], [4.711, 6.505, 7.417], [3.11, 3.144, 11.095], [7.852, 10.403, 7.682], [10.185, 8.838, 10.282], [9.651, 4.77, 6.312], [9.295, 4.494, 7.885], [0.697, 6.506, 9.279], [6.132, 10.405, 5.724], [3.072, 6.178, 5.482], [0.238, 4.248, 11.079], [4.128, 8.732, 5.952], [7.008, 7.414, 7.502], [8.808, 6.131, 5.978], [6.715, 4.896, 8.266], [2.352, 7.602, 7.548], [9.669, 8.619, 19.904], [8.712, 0.802, 5.326], [2.609, 8.845, 11.169], [2.51, 1.845, 7.637], [9.054, 0.772, 9.89], [6.578, 6.544, 12.176], [1.897, 5.02, 20.101], [8.544, 1.605, 23.6], [2.918, 6.884, 19.64], [3.358, 10.306, 19.56], [0.831, 3.586, 18.374], [7.118, 9.439, 16.146], [8.513, 3.356, 21.646], [9.697, 5.089, 19.881], [4.058, 0.356, 14.974], [0.859, 8.591, 23.674], [0.959, 0.19, 13.917], [9.258, 7.609, 17.046], [6.13, 6.878, 17.678], [4.668, 5.093, 22.13], [8.547, 8.597, 23.61], [8.511, 10.344, 21.654], [4.412, 5.323, 20.025], [5.788, 3.346, 21.834], [3.298, 1.598, 23.612], [8.516, 6.855, 21.644], [6.937, 4.796, 19.109], [0.543, 6.849, 21.844], [2.821, 3.099, 19.637], [1.937, 8.746, 19.329], [5.787, 3.812, 16.516], [3.299, 8.588, 23.6], [7.257, 6.846, 23.226], [4.297, 1.624, 20.069], [9.923, 5.101, 22.131], [9.683, 1.498, 19.842], [3.526, 6.37, 17.801], [7.252, 3.351, 23.226], [3.264, 6.827, 21.652], [0.279, 8.406, 18.179], [0.345, 1.595, 17.87], [9.924, 8.596, 22.143], [3.258, 10.35, 21.655], [3.259, 3.337, 21.646], [3.297, 5.084, 23.606], [9.924, 1.599, 22.138], [0.857, 1.599, 23.668], [0.854, 5.099, 23.664], [7.255, 10.348, 23.234], [5.772, 8.818, 17.551], [4.372, 8.357, 15.989], [0.536, 3.349, 21.848], [2.008, 10.344, 23.244], [6.108, 8.594, 23.658], [0.537, 10.346, 21.86], [5.291, 5.102, 18.208], [2.903, 7.02, 16.046], [6.102, 5.097, 23.655], [9.074, 10.382, 14.908], [8.544, 5.105, 23.597], [8.743, 8.306, 15.344], [2.247, 10.069, 15.266], [4.031, 2.936, 14.343], [7.355, 1.03, 18.112], [2.007, 6.84, 23.237], [8.494, 10.303, 19.452], [4.351, 8.471, 19.975], [4.667, 1.598, 22.136], [1.59, 8.594, 16.553], [6.105, 1.604, 23.659], [9.876, 10.246, 17.835], [7.046, 8.994, 19.119], [4.675, 8.592, 22.133], [7.832, 1.034, 16.181], [5.783, 10.348, 21.85], [1.918, 1.301, 19.241], [2.007, 3.345, 23.235], [5.789, 6.843, 21.835], [3.796, 3.556, 18.05], [1.784, 1.039, 16.56], [4.411, 10.328, 17.886], [6.537, 1.694, 14.639], [5.823, 9.972, 12.994], [5.209, 4.218, 14.838], [10.269, 7.88, 14.077], [1.352, 2.865, 12.306], [7.895, 6.819, 19.379], [2.499, 8.254, 14.107], [6.756, 4.454, 13.714], [5.158, 8.013, 13.917], [0.925, 6.441, 18.365], [7.763, 2.703, 12.472], [8.815, 5.125, 12.59], [4.179, 1.794, 16.77], [7.574, 6.915, 14.439], [9.313, 2.23, 16.702], [5.006, 0.986, 13.412], [8.262, 3.199, 19.357]]}, "structure_after_r2SCAN": {"cell_angstrom": [10.5, 10.5, 29.0], "elements": "Si Si Si O Si O Si O O O O Si Si Si Si O O Si O Si Si O O Si O Si O O Si O O Si O Si O Si Si O Si Si Si O O O O O O O O Si O O O O Si O O O O O O O O O O O O O O O O O O Hf Hf O O O O O O O O O Hf O O O O O O O O Hf O O O Hf O Hf O O Hf O Hf Hf Hf O O O Hf O O Hf Hf O O Hf O O Hf Hf O O O Hf Hf O O Hf Hf O Hf O O O O Hf Hf O O Hf O O O O O O Nb O Ca Ca O O Ca O Ca O Ca O O Nb Ca", "tags": "1011110001110111010111011010011010000100011100000101010010010000010101112111121121112221222121112212112211222222221122221121211112112121121212211111111111111111111", "positions_angstrom": [[2.679, 7.245, 11.31], [4.583, 10.281, 6.251], [5.312, 6.105, 11.097], [0.87, 0.456, 11.096], [0.957, 7.131, 13.64], [8.222, 3.926, 10.262], [7.96, 3.932, 8.637], [3.571, 0.845, 5.493], [2.392, 4.998, 7.755], [3.08, 0.632, 12.486], [5.751, 6.896, 9.771], [7.386, 5.684, 13.228], [2.43, 1.911, 6.01], [2.426, 10.445, 11.192], [4.561, 3.023, 10.664], [3.109, 0.507, 9.884], [4.439, 0.126, 7.854], [0.12, 4.812, 19.018], [9.932, 1.533, 7.51], [9.331, 4.909, 11.064], [9.908, 10.279, 10.855], [4.113, 6.82, 12.015], [4.771, 2.489, 9.032], [9.868, 0.422, 13.669], [5.446, 2.088, 11.761], [3.667, 1.329, 8.656], [3.035, 6.497, 9.91], [2.744, 3.464, 5.582], [8.448, 7.494, 6.808], [9.645, 1.987, 13.426], [1.271, 5.902, 14.659], [3.612, 7.319, 6.538], [4.204, 5.748, 14.909], [7.721, 10.218, 6.07], [0.664, 5.128, 5.89], [2.115, 6.365, 8.587], [6.062, 6.389, 8.277], [9.21, 10.217, 12.306], [2.249, 4.91, 6.13], [8.604, 1.15, 8.363], [9.87, 1.815, 5.906], [5.244, 4.531, 10.833], [1.355, 6.741, 12.087], [9.004, 6.39, 10.432], [9.361, 3.34, 5.568], [0.924, 1.578, 5.441], [7.606, 2.42, 8.178], [9.434, 7.773, 8.086], [8.337, 8.736, 5.768], [9.911, 7.386, 9.548], [4.711, 6.505, 7.417], [3.04, 3.099, 11.022], [7.852, 10.403, 7.682], [10.136, 8.794, 10.293], [9.651, 4.77, 6.312], [9.295, 4.494, 7.885], [0.689, 6.485, 9.259], [6.132, 10.405, 5.724], [3.072, 6.178, 5.482], [0.194, 4.183, 11.16], [4.128, 8.732, 5.952], [7.008, 7.414, 7.502], [8.808, 6.131, 5.978], [6.715, 4.896, 8.266], [2.352, 7.602, 7.548], [9.159, 8.41, 19.767], [8.712, 0.802, 5.326], [2.585, 8.842, 11.161], [2.51, 1.845, 7.637], [9.011, 0.749, 9.889], [6.509, 6.468, 12.135], [1.387, 4.799, 20.037], [8.008, 1.358, 23.482], [2.405, 6.67, 19.532], [2.816, 10.061, 19.462], [0.414, 3.383, 18.274], [6.785, 9.186, 15.911], [7.978, 3.109, 21.528], [9.191, 4.839, 19.741], [3.868, 0.534, 15.079], [0.324, 8.344, 23.555], [0.888, 0.037, 13.997], [8.9, 7.388, 16.9], [5.644, 6.727, 17.508], [4.133, 4.847, 22.012], [8.012, 8.351, 23.491], [7.975, 10.098, 21.536], [3.88, 5.079, 19.889], [5.252, 3.1, 21.715], [2.762, 1.351, 23.494], [7.981, 6.609, 21.526], [6.414, 4.618, 19.029], [0.008, 6.603, 21.726], [2.349, 2.923, 19.508], [1.403, 8.544, 19.306], [5.464, 3.623, 16.473], [2.764, 8.342, 23.482], [6.722, 6.6, 23.108], [3.84, 1.381, 19.874], [9.388, 4.855, 22.013], [9.116, 1.264, 19.732], [3.045, 6.204, 17.673], [6.717, 3.104, 23.108], [2.729, 6.58, 21.534], [-0.14, 8.225, 18.036], [-0.103, 1.372, 17.858], [9.388, 8.35, 22.025], [2.723, 10.104, 21.537], [2.724, 3.091, 21.528], [2.762, 4.838, 23.488], [9.389, 1.352, 22.02], [0.322, 1.353, 23.55], [0.319, 4.853, 23.546], [6.72, 10.102, 23.116], [5.406, 8.664, 17.371], [3.962, 8.343, 15.789], [0.0, 3.102, 21.729], [1.473, 10.098, 23.125], [5.573, 8.348, 23.54], [0.002, 10.1, 21.742], [4.796, 4.94, 18.085], [2.603, 6.851, 15.851], [5.567, 4.851, 23.537], [8.916, 10.25, 14.857], [8.009, 4.859, 23.479], [8.522, 8.17, 15.21], [2.181, 9.92, 15.412], [3.842, 2.968, 14.009], [6.676, 0.733, 17.846], [1.472, 6.594, 23.119], [8.0, 10.043, 19.358], [3.815, 8.238, 19.895], [4.132, 1.352, 22.018], [1.273, 8.36, 16.524], [5.57, 1.357, 23.541], [9.329, 10.04, 17.706], [6.54, 8.767, 19.03], [4.14, 8.346, 22.015], [7.559, 0.821, 16.05], [5.248, 10.101, 21.731], [1.383, 1.118, 19.299], [1.472, 3.098, 23.117], [5.254, 6.597, 21.717], [3.379, 3.338, 17.927], [1.297, 0.69, 16.652], [3.849, 9.97, 17.764], [6.403, 1.64, 14.554], [5.534, 9.888, 13.043], [5.012, 4.096, 14.756], [9.975, 7.714, 13.882], [1.389, 2.854, 12.397], [7.43, 6.607, 19.266], [2.178, 8.162, 14.068], [6.589, 4.328, 13.66], [5.155, 7.872, 13.931], [0.433, 6.257, 18.334], [7.688, 2.565, 12.495], [8.709, 5.024, 12.604], [4.447, 1.55, 17.196], [7.351, 6.741, 14.433], [8.82, 2.113, 16.805], [4.787, 0.95, 13.425], [7.788, 3.033, 19.199]]}, "run_times": ["melt and quench of 2 cells with the learned potential PET-MAD, 64 runs (163 atoms): 3,437 to 7,328 s each on 4 vCPUs (AMD EPYC).", "r²SCAN relaxation, 128 runs (163 atoms): 124 to 927 s each on 16 vCPUs (AMD EPYC, Intel Xeon).", "HSE06 single point, 4 runs (163 atoms): 582 to 1,084 s each on 16 vCPUs (AMD EPYC, Intel Xeon)."]}